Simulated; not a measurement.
{"material": "amorphous SiO₂/largely crystalline HfO₂ with an oxide layer of 75% V and 25% Sn", "family": "dipole layers between amorphous silica and largely crystalline hafnia", "design": {"dopant": "Sn", "codopant": "V", "share": 75}, "added_cations_1e14_per_cm2": {"Sn": 1.81, "V": 5.44}, "method": "Learned potentials made this structure. NEP89 quenched the two films, and PET-MAD relaxed them, and then, with every mass set to 25 u, melted the middle of the stack at 5000 K, held it at 3200 K for 4.5 ps, cooled it to 1400 K in 9 ps and then to 100 K, and relaxed it. r²SCAN at 500 eV (PAW, Γ point, dipole correction) then relaxed it for up to 12 steps, towards 0.12 eV/Å. Atoms tagged 0 stayed where the potentials put them, and those tagged 2 moved as one body. The undoped stacks' and crystalline oxides' values were calculated beforehand in the DFT code, with the same PAW files. A threshold shift is the vacuum step of a blank, which is the same stack with a layer of HfO₂, less this stack's.", "check_against_measurements": "This method missed its check: for six elements, differences between mean shifts were 0.32 V off, where 0.25 was allowed and predicting no change gives 0.44. That supports a large change's direction, and not its size. The other quantities are unchecked. No measured shift was compared for Sn. No measured shift was compared for V.", "limits": "There is no silicon channel, gate metal or fixed charge, and the layer was put at the interface by hand. The potentials have no explicit long-range electrostatics. PET-MAD's energies favour large dipoles more than r²SCAN's do, so it probably exaggerates differences between layers. The slab's free faces can set its gap. The melt's height is fixed by an assumed volume for each oxide, which the added thickness mostly repeats.", "note": "This is one small glass. Its step scatters from glass to glass by 0.6 to 1.2 V, depending on the layer, so only the mean of many is a prediction. A state's shares are as the DFT code divides it among the atoms, and another division would give other shares.", "zero_of_the_shifts": "The blank only adds HfO₂ to HfO₂, which should shift nothing, yet its vacuum step lies 0.26 ± 0.05 V from that of the stack with no layer, for an unknown cause. So the zero of these shifts is unsure by about that much, and those from the blank were mostly more negative than the measured ones. This layer's mean shift is negative from the blank and positive from the stack with no layer, so the calculation doesn't show which way it moves a threshold.", "threshold_shift_of_all_cells_V": {"mean": -0.144, "standard_error": 0.078, "cells": 119, "mean_from_the_stack_with_no_layer": 0.134}, "r2SCAN": {"vacuum_step_hafnia_less_silica_eV": -0.76, "slab_gap_eV": 1.33, "highest_filled_state_shares": {"Si": 0.0, "O": 0.95, "Hf": 0.04, "V": 0.0, "Sn": 0.0}, "lowest_empty_state_shares": {"Si": 0.0, "O": 0.23, "Hf": 0.0, "V": 0.72, "Sn": 0.05}, "threshold_shift_V": -0.719, "largest_force_left_eV_per_angstrom": 0.102, "dopants": {"Sn": {"effective_coordination_number": 4.89, "oxygen_bond_angstrom": 2.037, "share_of_its_oxygens_on_Si": 0.1, "share_of_its_oxygens_on_Hf": 0.5}, "V": {"effective_coordination_number": 4.06, "oxygen_bond_angstrom": 1.739, "share_of_its_oxygens_on_Si": 0.17, "share_of_its_oxygens_on_Hf": 0.54}}, "Si_O_Si_bridges": 45, "oxygens_on_one_Si": 6, "O_O_bonds": 0}, "structure_from_the_learned_potentials": {"cell_angstrom": [10.5, 10.5, 30.0], "elements": "Si O Si O O O O O O Si O O Si O O O Si O O O Si O O O Si O O O O O Si O Si Si Si Si Si Si O O O O O Si Si O O O Si O O Si O Si Si O O Si O Si O O O O Si O O O O O Si O O Hf O O O O O O O O Hf Hf O Hf O O Hf O O O O O O O O O Hf Hf Hf Hf Hf Hf Hf O Hf O O O O O Hf Hf Hf Hf O O O Hf O O O Hf O O O Hf O O O O O Hf Hf O O O O Hf O Hf O O O V O O V O O O O V O Sn O O O O O O V O O O Sn O O V V", "tags": "001010011000010001111111000001010000111000110110110101100110010001101110211221221112112121212112221212111221111211212211222211222212122112121221111111111111111111111111111", "positions_angstrom": [[4.132, 8.754, 6.048], [2.688, 8.373, 5.346], [9.693, 9.838, 11.989], [7.721, 10.191, 6.409], [8.424, 8.337, 12.616], [3.812, 10.216, 6.656], [1.936, 1.716, 6.166], [4.111, 2.859, 10.331], [4.047, 8.967, 12.419], [5.612, 3.394, 6.76], [0.353, 2.418, 8.256], [10.269, 0.332, 6.762], [8.254, 7.881, 8.583], [9.52, 2.821, 10.438], [8.756, 3.938, 8.018], [3.432, 5.638, 8.466], [9.342, 2.672, 8.85], [1.628, 2.467, 10.721], [1.946, 7.319, 12.263], [6.67, 2.105, 10.537], [3.478, 7.633, 11.73], [5.907, 4.663, 10.638], [7.652, 2.211, 12.994], [1.232, 6.444, 9.965], [0.407, 1.832, 6.718], [3.043, 1.366, 8.436], [9.001, 9.326, 8.566], [4.945, 4.82, 6.336], [0.233, 7.231, 5.668], [10.434, 8.64, 11.098], [9.237, 6.753, 6.106], [3.431, 7.778, 10.102], [8.638, 3.799, 6.392], [2.546, 6.866, 9.091], [3.883, 5.871, 6.911], [1.753, 7.31, 6.193], [0.624, 7.17, 11.287], [7.086, 1.2, 11.848], [3.345, 0.465, 10.924], [9.83, 2.774, 5.891], [2.514, 5.866, 6.016], [5.71, 3.415, 8.364], [10.262, 2.719, 12.909], [0.176, 2.158, 11.408], [7.04, 8.724, 6.19], [5.5, 4.435, 13.301], [0.157, 0.562, 11.454], [8.46, 1.379, 8.372], [5.631, 3.226, 9.961], [8.238, 0.083, 11.579], [4.424, 7.41, 6.936], [8.374, 7.009, 11.635], [5.634, 8.903, 5.386], [5.761, 5.408, 12.056], [8.936, 2.655, 13.872], [9.16, 6.843, 7.729], [8.917, 5.226, 5.678], [2.953, 1.779, 10.04], [8.004, 7.373, 10.093], [3.354, 1.25, 6.867], [6.888, 8.104, 7.712], [9.836, 6.276, 11.76], [7.098, 3.296, 6.095], [4.581, 2.198, 6.356], [8.854, 0.055, 7.522], [3.363, 0.688, 13.611], [5.67, 0.537, 12.312], [1.863, 7.658, 7.813], [6.337, 1.256, 16.523], [4.499, 6.44, 12.096], [4.125, 0.075, 12.286], [8.114, 7.74, 5.443], [9.128, 1.515, 24.6], [4.337, 4.348, 14.886], [0.078, 3.099, 19.982], [6.319, 1.512, 24.65], [9.129, 5.017, 24.597], [5.255, 3.915, 18.494], [1.389, 3.264, 22.838], [3.884, 8.513, 24.601], [1.23, 1.497, 15.373], [3.628, 6.423, 19.162], [1.741, 6.97, 19.935], [10.423, 10.262, 24.226], [7.505, 1.74, 21.005], [6.307, 3.502, 20.246], [3.879, 1.52, 24.596], [8.205, 5.054, 20.444], [7.756, 1.514, 23.127], [10.369, 3.125, 17.278], [3.92, 6.763, 22.641], [3.644, 0.039, 18.691], [9.135, 8.515, 24.6], [4.151, 2.742, 16.026], [4.894, 8.167, 17.331], [3.876, 5.017, 24.601], [6.318, 5.013, 24.651], [3.914, 3.27, 22.641], [9.425, 4.259, 18.928], [5.173, 6.764, 24.227], [10.359, 9.405, 18.626], [2.508, 5.015, 23.125], [1.943, 3.174, 20.376], [8.989, 7.052, 20.447], [4.837, 6.962, 20.737], [6.639, 3.264, 22.837], [10.426, 6.764, 24.222], [10.286, 9.6, 16.37], [3.487, 0.569, 16.359], [1.686, 8.385, 18.271], [5.066, 1.817, 19.975], [9.165, 3.263, 22.643], [4.905, 5.793, 17.74], [4.241, 1.967, 17.952], [7.756, 5.014, 23.126], [6.665, 8.607, 18.506], [9.168, 10.262, 22.643], [1.07, 5.014, 24.648], [6.296, 6.677, 18.958], [4.212, 0.068, 20.576], [1.069, 1.513, 24.654], [6.325, 8.515, 24.652], [6.642, 10.263, 22.834], [5.168, 3.264, 24.224], [8.565, 5.195, 17.135], [9.562, 0.309, 19.887], [6.644, 6.765, 22.84], [5.176, 10.262, 24.225], [1.392, 10.264, 22.838], [3.919, 10.261, 22.644], [0.174, 8.268, 20.357], [9.169, 6.765, 22.64], [3.778, 5.756, 16.099], [2.511, 8.515, 23.127], [2.505, 1.514, 23.127], [2.927, 8.27, 20.986], [2.584, 1.366, 21.03], [1.395, 6.766, 22.832], [7.849, 2.874, 18.871], [10.419, 3.263, 24.227], [7.545, 10.281, 14.424], [7.761, 8.514, 23.128], [1.076, 8.512, 24.65], [2.233, 5.115, 20.955], [5.487, 5.092, 21.021], [7.672, 0.469, 16.081], [8.734, 8.176, 18.617], [7.187, 6.144, 12.267], [7.725, 5.116, 15.703], [6.146, 4.594, 16.107], [10.306, 9.78, 13.584], [0.857, 0.73, 17.944], [9.964, 7.531, 14.917], [10.47, 1.564, 16.776], [7.434, 9.21, 16.59], [8.104, 8.403, 14.652], [6.956, 0.077, 19.019], [8.578, 4.133, 14.52], [5.307, 8.878, 20.141], [2.807, 3.232, 14.123], [8.875, 0.832, 17.474], [2.702, 2.928, 18.584], [2.874, 1.704, 14.947], [7.296, 6.685, 15.127], [9.063, 1.686, 15.21], [0.04, 5.91, 19.317], [3.191, 9.208, 17.151], [7.64, 8.281, 21.019], [2.128, 8.715, 15.403], [8.151, 1.154, 19.518], [0.469, 8.917, 15.002]]}, "structure_after_r2SCAN": {"cell_angstrom": [10.5, 10.5, 30.0], "elements": "Si O Si O O O O O O Si O O Si O O O Si O O O Si O O O Si O O O O O Si O Si Si Si Si Si Si O O O O O Si Si O O O Si O O Si O Si Si O O Si O Si O O O O Si O O O O O Si O O Hf O O O O O O O O Hf Hf O Hf O O Hf O O O O O O O O O Hf Hf Hf Hf Hf Hf Hf O Hf O O O O O Hf Hf Hf Hf O O O Hf O O O Hf O O O Hf O O O O O Hf Hf O O O O Hf O Hf O O O V O O V O O O O V O Sn O O O O O O V O O O Sn O O V V", "tags": "001010011000010001111111000001010000111000110110110101100110010001101110211221221112112121212112221212111221111211212211222211222212122112121221111111111111111111111111111", "positions_angstrom": [[4.132, 8.754, 6.048], [2.688, 8.373, 5.346], [9.74, 9.809, 11.843], [7.721, 10.191, 6.409], [8.484, 8.339, 12.535], [3.812, 10.216, 6.656], [1.936, 1.716, 6.166], [4.167, 2.807, 10.367], [4.084, 8.91, 12.394], [5.612, 3.394, 6.76], [0.353, 2.418, 8.256], [10.269, 0.332, 6.762], [8.254, 7.881, 8.583], [9.55, 2.844, 10.426], [8.756, 3.938, 8.018], [3.432, 5.638, 8.466], [9.342, 2.672, 8.85], [1.691, 2.454, 10.706], [1.937, 7.289, 12.25], [6.72, 2.085, 10.458], [3.476, 7.583, 11.728], [5.95, 4.667, 10.566], [7.707, 2.154, 12.868], [1.251, 6.381, 9.951], [0.407, 1.832, 6.718], [3.043, 1.366, 8.436], [9.001, 9.326, 8.566], [4.945, 4.82, 6.336], [0.233, 7.231, 5.668], [10.48, 8.592, 10.988], [9.237, 6.753, 6.106], [3.431, 7.764, 10.105], [8.638, 3.799, 6.392], [2.546, 6.866, 9.091], [3.883, 5.871, 6.911], [1.753, 7.31, 6.193], [0.631, 7.121, 11.252], [7.136, 1.141, 11.736], [3.387, 0.384, 10.829], [9.83, 2.774, 5.891], [2.514, 5.866, 6.016], [5.71, 3.415, 8.364], [10.338, 2.665, 12.839], [0.226, 2.134, 11.334], [7.04, 8.724, 6.19], [5.569, 4.34, 13.178], [0.178, 0.538, 11.277], [8.46, 1.379, 8.372], [5.663, 3.207, 9.946], [8.281, 0.032, 11.431], [4.424, 7.41, 6.936], [8.384, 6.994, 11.601], [5.634, 8.903, 5.386], [5.784, 5.38, 11.991], [8.978, 2.631, 13.736], [9.16, 6.843, 7.729], [8.917, 5.226, 5.678], [3.001, 1.75, 10.03], [8.0, 7.36, 10.073], [3.354, 1.25, 6.867], [6.888, 8.104, 7.712], [9.835, 6.243, 11.726], [7.098, 3.296, 6.095], [4.581, 2.198, 6.356], [8.854, 0.055, 7.522], [3.422, 0.703, 13.442], [5.734, 0.445, 12.177], [1.863, 7.658, 7.813], [6.398, 1.31, 16.292], [4.468, 6.356, 12.092], [4.188, 0.007, 12.176], [8.114, 7.74, 5.443], [9.127, 1.478, 24.296], [4.28, 4.382, 14.663], [0.138, 3.045, 19.701], [6.318, 1.476, 24.346], [9.128, 4.98, 24.293], [5.344, 3.895, 18.223], [1.388, 3.227, 22.534], [3.883, 8.476, 24.297], [1.289, 1.432, 15.181], [3.687, 6.376, 18.894], [1.797, 6.918, 19.643], [10.422, 10.225, 23.922], [7.55, 1.728, 20.718], [6.383, 3.504, 19.963], [3.878, 1.483, 24.292], [8.238, 4.983, 20.154], [7.755, 1.478, 22.823], [10.456, 3.108, 17.009], [3.919, 6.726, 22.337], [3.715, 0.039, 18.44], [9.134, 8.479, 24.296], [4.183, 2.764, 15.776], [4.986, 8.178, 17.115], [3.875, 4.98, 24.297], [6.317, 4.976, 24.347], [3.913, 3.234, 22.337], [9.499, 4.203, 18.652], [5.172, 6.727, 23.923], [10.426, 9.368, 18.412], [2.507, 4.978, 22.821], [2.007, 3.129, 20.087], [9.043, 6.984, 20.165], [4.877, 6.93, 20.481], [6.638, 3.227, 22.533], [10.425, 6.727, 23.918], [10.393, 9.594, 16.164], [3.588, 0.57, 16.124], [1.759, 8.373, 18.01], [5.134, 1.819, 19.728], [9.164, 3.226, 22.339], [4.974, 5.789, 17.484], [4.338, 1.963, 17.701], [7.755, 4.978, 22.822], [6.757, 8.58, 18.361], [9.167, 10.226, 22.339], [1.068, 4.978, 24.344], [6.36, 6.64, 18.705], [4.29, 0.079, 20.318], [1.068, 1.476, 24.35], [6.324, 8.479, 24.348], [6.641, 10.226, 22.531], [5.168, 3.228, 23.92], [8.562, 5.164, 16.908], [9.589, 0.255, 19.658], [6.643, 6.728, 22.536], [5.175, 10.226, 23.921], [1.391, 10.228, 22.534], [3.918, 10.224, 22.34], [0.222, 8.199, 20.108], [9.168, 6.729, 22.336], [3.784, 5.796, 15.883], [2.51, 8.478, 22.823], [2.504, 1.478, 22.823], [2.943, 8.206, 20.695], [2.627, 1.328, 20.731], [1.394, 6.729, 22.529], [7.928, 2.821, 18.568], [10.418, 3.226, 23.923], [7.602, 10.265, 14.261], [7.76, 8.478, 22.824], [1.075, 8.476, 24.346], [2.262, 5.075, 20.658], [5.525, 5.061, 20.748], [7.721, 0.481, 15.901], [8.829, 8.133, 18.344], [7.168, 6.174, 12.228], [7.731, 5.115, 15.48], [6.144, 4.629, 15.865], [10.402, 9.767, 13.413], [0.923, 0.727, 17.766], [10.1, 7.506, 14.74], [10.549, 1.526, 16.569], [7.497, 9.214, 16.421], [8.238, 8.416, 14.577], [6.966, 0.094, 18.739], [8.601, 4.12, 14.324], [5.327, 8.859, 19.903], [2.77, 3.25, 13.923], [8.957, 0.786, 17.272], [2.782, 2.915, 18.299], [2.922, 1.719, 14.757], [7.352, 6.722, 14.948], [9.114, 1.658, 15.051], [0.075, 5.865, 19.022], [3.289, 9.205, 16.926], [7.646, 8.216, 20.656], [2.252, 8.681, 15.189], [8.206, 1.128, 19.245], [0.594, 8.905, 14.808]]}, "run_times": ["melt and quench of 2 cells with the learned potential PET-MAD, 64 runs (171 atoms): 2,137 to 6,844 s each on 4 vCPUs (AMD EPYC, Intel Xeon).", "r²SCAN relaxation, 128 runs (171 atoms): 112 to 1,856 s each on 16 vCPUs (AMD EPYC, Intel Xeon).", "HSE06 single point, 4 runs (171 atoms): 634 to 1,281 s each on 16 vCPUs (AMD EPYC, Intel Xeon)."]}